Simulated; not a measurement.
{"formula": "Bi12SnO20", "space_group": "I23", "property": "Seebeck coefficient against doping and temperature", "of": {"carriers": "electrons"}, "method": {"name": "Boltzmann equation at a constant relaxation time, on HSE06's bands with spin–orbit coupling, as our own script fitted them to its levels and r²SCAN's", "program": "The DFT code and BoltzTraP2 26.3.1"}, "notes": ["BoltzTraP2 interpolated the bands from 55 k-points that symmetry leaves distinct, and misses further points near the edges by about 2 meV.", "Each mass is that of one parabolic band with as many electrons and the same conductivity or Seebeck coefficient.", "While one sign of carrier conducts, the coefficient depends on how the relaxation time changes with energy, and not on its length. The second set of values has scattering in proportion to the density of states, which in doped crystals missed measurements by more, nearly always falling short, and sometimes had the wrong sign.", "The highest power factor is sought among the dopings of 10¹⁷ to 10²¹ per cm³ that give the coefficient the carriers' own sign, and leave the Fermi level within 0.5 eV of the gap.", "Doping only moves the Fermi level in the static crystal's bands, which is crude at 10²¹ per cm³. Phonon drag and polarons are left out, and whether the crystal can be so doped or so heated isn't calculated.", "The remaining notes are on the crystal's structure and ground state.", "With spin–orbit coupling a gap in r²SCAN is usually too narrow, so it needn't be nearer the real one than the gap without."], "caution": "Some of these results are doubtful; see the notes after them.", "values": {"net_doping_per_cm3": [1e+18, 1e+19, 1e+20, 1e+21], "seebeck_coefficient_microvolt_per_K": {"300 K": [-539, -342, -160, -43], "600 K": [-630, -433, -240, -77], "900 K": [-679, -481, -285, -106]}, "seebeck_coefficient_with_scattering_by_density_of_states_microvolt_per_K": {"300 K": [-494, -299, -126, 4], "600 K": [-580, -382, -189, -30], "900 K": [-628, -430, -235, -67]}, "conductivity_over_relaxation_time_1e18_per_ohm_m_s": {"300 K": [0.028, 0.27, 2.5, 19], "600 K": [0.023, 0.23, 2.2, 17], "900 K": [0.019, 0.19, 1.9, 15]}, "fermi_level_above_the_conduction_band_bottom_eV": {"300 K": [-0.1, -0.04, 0.03, 0.2], "600 K": [-0.26, -0.14, -0.01, 0.19], "900 K": [-0.44, -0.27, -0.08, 0.16]}, "conductivity_mass_in_electron_masses": {"300 K": [1.0, 1.0, 1.1, 1.5], "600 K": [1.2, 1.2, 1.3, 1.7], "900 K": [1.4, 1.5, 1.5, 1.9]}, "seebeck_mass_in_electron_masses": {"300 K": [1.4, 1.4, 1.4, 1.5], "600 K": [1.4, 1.4, 1.4, 1.3], "900 K": [1.4, 1.4, 1.4, 1.3]}, "highest_power_factor_over_relaxation_time_1e10_W_per_m_K2_s": {"300 K": 6.5, "600 K": 15, "900 K": 21}, "doping_at_that_power_factor_per_cm3": {"300 K": 1e+20, "600 K": 3e+20, "900 K": 4e+20}, "seebeck_coefficient_at_that_power_factor_microvolt_per_K": {"300 K": -142, "600 K": -158, "900 K": -174}, "gap_of_these_bands_eV": 3.21}, "structure": {"cell": {"a": 10.26}, "sites": [["Bi", "24f", 0.0153, 0.1767, 0.3198], ["Sn", "2a", 0, 0, 0], ["O", "8c", 0.1888, 0.1888, 0.1888], ["O", "8c", 0.3894, 0.3894, 0.3894], ["O", "24f", 0.0119, 0.3661, 0.7455]], "relaxed_in": "r²SCAN", "starting_structure": "a calculated one from the Materials Cloud three-dimensional crystals database, as copied in the data set Massive Atomic Diversity"}, "ground_state": {"method": "r²SCAN", "program": "dft", "energy_above_hull_meV_per_atom": 16, "magnetic_order": "none"}, "notes_on_the_results": {"notes": ["The bands are r²SCAN's, corrected by a fit to HSE06's own levels at 33 k-points. Near the edges the fit misses a point that is left out of it by about 7 meV, on average.", "The bands have a gap of 3.21 eV, against a gap of 2.58 eV in r²SCAN with spin–orbit coupling.", "Within 0.3 eV of their bottom, the conduction bands have minima at a point near k = (0.73, 0, 0) (6 valleys, with one spin), at H (one valley, 0.07 eV higher) and at a point near k = (0.3, 0, 0) (6 valleys, with one spin, 0.23 eV higher). Here k is in the reciprocal axes of the conventional cell. Valleys with a barrier of under 15 meV between them count as one. Where the coupling parts the spins, a valley that is named for a point may lie beside it.", "The remaining notes are on the crystal's structure and ground state.", "The ground state's band edges weren't searched for again with spin–orbit coupling, so its gap with that may be too wide.", "Without spin–orbit coupling, a wide gap in r²SCAN of an oxide of Bi is typically within about 10% of the measured edge of absorption."], "on_the_method": {"known_error": "In our only tests with gaps over 1 eV in r²SCAN, on three oxides and TiCoSb, whose gaps reach 2.2 eV, it fell short of all 14 measured coefficients, typically by a third."}}, "run_times": {"this_property": ["r²SCAN+SOC single point with band energies, 5 runs (33 atoms, 3×3×3 k-mesh): from 30 s (bands at 3 k-points) to 2.2 min (bands at 38 k-points) on 16 vCPUs, summing to 6.3 min.", "Gaussian-process model of a hybrid's correction to the bands, 3 runs: 1 to 2 s each on 4 vCPUs (AMD EPYC), summing to 5 s.", "HSE06+SOC single point with band energies, 5 runs (33 atoms, 2×2×2 k-mesh, bands at 6 k-points, light settings): 5.0 to 6.6 min each on 32 vCPUs (AMD EPYC), summing to 29 min.", "BoltzTraP2, band interpolation and Boltzmann transport (33 atoms, 34 bands, 55 irreducible k-points): 7 s on 4 vCPUs (AMD EPYC).", "BoltzTraP2, band interpolation and search for valleys (33 atoms, 34 bands, 55 irreducible k-points): 3 s on 4 vCPUs (AMD EPYC).", "Together these used 17 vCPU-hours."]}}